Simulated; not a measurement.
{"series": "CHCCHO* + O* → CHCCO* + OH*, on the clean faces of conductors", "what_changes": "the face", "about": "These values are gathered from the members' own records, and the series may have further members that aren't given here. A pair of members is compared in the methods that have both. The methods disagree on it if two put it in opposite orders, each by more than any stated margin, and it's otherwise too close to tell if one is within that margin. Signs are counted likewise. A percentage is null where the mean size is within the margin. Agreement between methods doesn't show that they're right.", "quantities": [{"quantity": "the reaction's energy, in eV", "methods_and_checks": ["Plane-wave PAW DFT. rev-vdW-DF2 made the structures and vibrations, from starts that learned potentials proposed, and r²SCAN+rVV10, optB88-vdW and RPBE are single points on those structures. optB88-vdW is close kin to rev-vdW-DF2, so their agreement shows little, and RPBE has no dispersion, so it binds large fragments too weakly. A star marks what is adsorbed. Each fragment is alone in its cell on a clean face, where a film that grows is crowded and rough. Energies are electronic, with no zero-point energy unless they say so. Against 9 binding energies of H, O and small molecules on Ru, Rh and Ir, derived from measurements, the mean absolute error was 0.33 eV (29% of the mean size) in rev-vdW-DF2, 0.49 (43%) in r²SCAN+rVV10, 0.33 (29%) in optB88-vdW and 0.29 (25%) in RPBE. In rev-vdW-DF2, all of them were too strong. RPBE's error is mostly that of NH₃ and two alkanes, which it binds too weakly or not at all. In rev-vdW-DF2, 7 differences between them of over 0.2 eV (0.61 on average) were 25% off, and 100% had the right sign. So rev-vdW-DF2 missed our pass mark (0.2 eV and 25%, with differences under 50% off and 85% right in sign). Trends between faces are barely tested. No measured case had a halogen, a precursor or a large ligand, or was on Mo or a compound."], "members": [{"member": "Cu(111)", "rev-vdW-DF2": -0.2, "r²SCAN+rVV10": -0.17, "optB88-vdW": -0.17, "RPBE": -0.34}, {"member": "Rh(100)", "rev-vdW-DF2": -0.05, "r²SCAN+rVV10": 0.05, "optB88-vdW": -0.07, "RPBE": -0.45}], "agreement": {"margin": 0.05, "all methods but RPBE": {"on_each_member's_sign": {"agree": 1, "disagree": 0, "too_close_to_tell": 1}, "on_each_pair's_order": {"agree": 1, "disagree": 0}}, "all methods": {"on_each_member's_sign": {"agree": 1, "disagree": 0, "too_close_to_tell": 1}, "on_each_pair's_order": {"agree": 0, "disagree": 1}}, "r²SCAN+rVV10 against rev-vdW-DF2": {"on_each_member's_sign": {"agree": 1, "disagree": 0, "too_close_to_tell": 1}, "on_each_pair's_order": {"agree": 1, "disagree": 0}, "mean_difference": 0.065, "mean_absolute_difference_as_percent_of_the_mean_size": 52.0, "mean_absolute_difference_in_changes_between_members_as_percent_of_their_mean_size": 46.7}, "optB88-vdW against rev-vdW-DF2": {"on_each_member's_sign": {"agree": 1, "disagree": 0, "too_close_to_tell": 1}, "on_each_pair's_order": {"agree": 1, "disagree": 0}, "mean_difference": 0.005, "mean_absolute_difference_as_percent_of_the_mean_size": 20.0, "mean_absolute_difference_in_changes_between_members_as_percent_of_their_mean_size": 33.3}, "RPBE against rev-vdW-DF2": {"on_each_member's_sign": {"agree": 1, "disagree": 0, "too_close_to_tell": 1}, "on_each_pair's_order": {"agree": 0, "disagree": 1}, "mean_difference": -0.27, "mean_absolute_difference_as_percent_of_the_mean_size": 216.0, "mean_absolute_difference_in_changes_between_members_as_percent_of_their_mean_size": 173.3}}}, {"quantity": "the barrier, as the rise from the reactants to the highest of them, the top and the products, in eV", "methods_and_checks": ["Plane-wave PAW DFT. rev-vdW-DF2 made the structures and vibrations, from starts that learned potentials proposed, and r²SCAN+rVV10, optB88-vdW and RPBE are single points on those structures. optB88-vdW is close kin to rev-vdW-DF2, so their agreement shows little, and RPBE has no dispersion, so it binds large fragments too weakly. A star marks what is adsorbed. Each fragment is alone in its cell on a clean face, where a film that grows is crowded and rough. Energies are electronic, with no zero-point energy unless they say so. Against 15 barriers of small molecules on Ru, Rh, Ir and NiAl, derived from measurements (three are those of functionals that match molecular beams, one of them RPBE), the mean absolute error was 0.41 eV (46% of the mean size) in rev-vdW-DF2, 0.50 (55%) in r²SCAN+rVV10, 0.35 (39%) in optB88-vdW and 0.16 (18%) in RPBE. On average rev-vdW-DF2 put the 7 from the gas 0.56 eV (77%) too low, the 5 splittings on the surface 0.29 eV (31%) too low and the 3 recombinations 0.28 eV (22%) too high. In rev-vdW-DF2, 29 differences between them of over 0.2 eV (0.87 on average) were 58% off, and 86% had the right sign. So rev-vdW-DF2 missed our pass mark (0.2 eV and 25%, with differences under 50% off and 85% right in sign). RPBE met it. Trends between faces are barely tested. No measured case had a halogen, a precursor or a large ligand, or was on Mo or a silicide."], "members": [{"member": "Cu(111)", "rev-vdW-DF2": 1.02, "r²SCAN+rVV10": 1.19, "optB88-vdW": 1.05, "RPBE": 0.88}, {"member": "Rh(100)", "rev-vdW-DF2": 1.2, "r²SCAN+rVV10": 1.48, "optB88-vdW": 1.18, "RPBE": 0.83}], "agreement": {"margin": 0.05, "all methods but RPBE": {"on_each_member's_sign": {"agree": 2, "disagree": 0}, "on_each_pair's_order": {"agree": 1, "disagree": 0}}, "all methods": {"on_each_member's_sign": {"agree": 2, "disagree": 0}, "on_each_pair's_order": {"agree": 0, "disagree": 0, "too_close_to_tell": 1}}, "r²SCAN+rVV10 against rev-vdW-DF2": {"on_each_member's_sign": {"agree": 2, "disagree": 0}, "on_each_pair's_order": {"agree": 1, "disagree": 0}, "mean_difference": 0.225, "mean_absolute_difference_as_percent_of_the_mean_size": 20.3, "mean_absolute_difference_in_changes_between_members_as_percent_of_their_mean_size": 61.1}, "optB88-vdW against rev-vdW-DF2": {"on_each_member's_sign": {"agree": 2, "disagree": 0}, "on_each_pair's_order": {"agree": 1, "disagree": 0}, "mean_difference": 0.005, "mean_absolute_difference_as_percent_of_the_mean_size": 2.3, "mean_absolute_difference_in_changes_between_members_as_percent_of_their_mean_size": 27.8}, "RPBE against rev-vdW-DF2": {"on_each_member's_sign": {"agree": 2, "disagree": 0}, "on_each_pair's_order": {"agree": 0, "disagree": 0, "too_close_to_tell": 1}, "mean_difference": -0.255, "mean_absolute_difference_as_percent_of_the_mean_size": 23.0, "mean_absolute_difference_in_changes_between_members_as_percent_of_their_mean_size": 127.8}}}]}